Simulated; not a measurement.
{"formula": "ZnInAlSe4", "space_group": "I-4", "property": "spin–orbit splittings at the band edges", "method": {"name": "r²SCAN with spin–orbit coupling", "program": "dft", "known_error": "In our tests on 11 semiconductors with no atom heavier than tellurium, r²SCAN's split-off energies were typically 5% under the measured ones (in Carrier and Wei, arXiv:cond-mat/0403409), while its gaps are usually too narrow, and its spin splittings have had only one test against measurement (Sakano et al., arXiv:1205.3005)."}, "notes": ["The bands, and so the gap, were made self-consistent with spin–orbit coupling, with no atom moved.", "The remaining notes are on the crystal's structure and ground state.", "The gap in r²SCAN+rVV10 is typically 20 to 30% too narrow, by our tests."], "values": {"r²SCAN_gap_without_the_coupling_eV": 2.01, "r²SCAN_gap_with_the_coupling_eV": 1.89, "valence_top_at": "Γ", "conduction_bottom_at": "Γ", "valence_split_off_energy_eV": 0.37, "valence_spin_splitting_meV": 0, "valence_spin_splitting_coefficient_α_eV_Å": "under 0.05", "conduction_spin_splitting_meV": 0, "conduction_spin_splitting_coefficient_α_eV_Å": 0.07}, "structure": {"cell": {"a": 5.711, "c": 10.931}, "sites": [["Zn", "2a", 0, 0, 0], ["In", "2b", 0, 0, 0.5], ["Al", "2c", 0, 0.5, 0.25], ["Se", "8g", 0.2337, 0.2449, 0.8614]], "relaxed_in": "r²SCAN+rVV10", "starting_structure": "a calculated one, made by putting other elements into a structure from the Materials Project or the Crystallography Open Database and relaxing it with the learned potential PET-OMat"}, "ground_state": {"method": "r²SCAN+rVV10", "program": "dft", "energy_above_hull_meV_per_atom": 0, "magnetic_order": "none"}, "notes_on_the_results": {"notes": ["Without the coupling, the valence edge at Γ has three levels within 196 meV. With it, the second pair of levels there lies 111 meV lower than the first, and the third 463 meV lower. That fits one threefold level which the crystal field has split, with a split-off energy of 369 meV, though the levels' orbitals weren't examined.", "Without the coupling, the conduction edge isn't a threefold level that lies clear of the other bands, so it gets no split-off energy.", "Spins at the valence edge: the band's two branches lie within 1 meV of each other. Near Γ they have no splitting that is linear in k, or one with a coefficient under 0.05 eV Å. The fit gives about 0.008, which is too small to be resolved here.", "Spins at the conduction edge: the band's two branches lie within 1 meV of each other. Near Γ they part by 2αk, with a linear coefficient α of 0.07 eV Å across [0 0 1] and next to nothing along it. The spins turn the opposite way to k as k goes round the point, in Dresselhaus's pattern. Their component along any one axis makes up at most 50% of their squared length, with each direction of k weighted by its splitting squared. Rashba's pattern makes up 0% of the spins' squared length, with the same weights."]}, "run_times": {"this_property": ["r²SCAN single point, 2 runs (7 atoms): 8 s (4×4×4 k-mesh) and 15 s (245 k-points) on 4 vCPUs (AMD EPYC).", "r²SCAN single point with band energies, 2 runs (7 atoms, 4×4×4 k-mesh): 8 s (bands at 9 k-points) and 16 s (bands at 62 k-points) on 4 vCPUs (AMD EPYC).", "r²SCAN+SOC single point with band energies (7 atoms, 4×4×4 k-mesh, with a search for the band edges over many further k-points): 22 s on 16 vCPUs (AMD EPYC).", "Together these used 9.0 vCPU-minutes."]}}